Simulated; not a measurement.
{"fragment": "I", "formula": "I", "covered_by": "F*, 21 in the cell, or 15.4 a nm²", "face": "C54-TiSi₂(111)", "about": "Part of a network of reactions for the thermal atomic layer deposition of TiSi2 on itself. The slab was cut from the crystal at rev-vdW-DF2's lattice (a = 4.805, b = 8.267, c = 8.541 Å), and is 6.9 Å thick, with its lowest 42% of atoms held and Si outermost. In rev-vdW-DF2 it had the lowest surface energy of 26 endings of 9 low-index faces that aren't polar, each in its smallest cell, at chemical potentials midway between those of the film's equilibria with its two neighbouring solids. In rev-vdW-DF2's tests of this slab with Cl, CO and an adatom, a finer k-mesh than the energies' moved an energy of adsorption by up to 0.01 eV (1.1%), a wider cell (where the site was the same) by 0.006 eV (0.5%), and more held layers by 0.04 eV (3.5%), where the percentages are of those energies' mean size. The film is taken to be this form of the crystal, though it may grow in another, or be amorphous.", "method": "Plane-wave PAW DFT in our DFT code. rev-vdW-DF2 made the structures and vibrations, from starts that learned potentials proposed, and r²SCAN+rVV10, optB88-vdW and RPBE are single points on those structures. optB88-vdW is close kin to rev-vdW-DF2, so their agreement shows little. RPBE has no dispersion, so it binds large fragments too weakly, to the slab and to each other. A star marks what is adsorbed. Energies are electronic, with no zero-point energy unless they say so. PET-MAD ran with D3 dispersion. The slab is Ti24Si48, with its lowest 30 atoms held, in a cell of 1.36 nm² by 22.5 Å, with a dipole correction. Its k-mesh is 2×2 shifted for structures and 3×3 for energies, which are extrapolated from a Gaussian smearing of 0.2 eV. Each energy had a search for lower electronic states. rev-vdW-DF2's also tested for a magnet, and the other methods have spin only where it found one. In a bond or a structure the slab's atoms are marked (s) and the layer's (l), and z is from the slab's highest atom under the layer alone. Atoms count as bonded within 1.22 times the sum of their covalent radii plus 0.1 Å, and hollows of different stacking aren't told apart. Wavenumbers are with the slab held still, so by the reduced mass the stretch of a bond to one of its atoms is too low, by up to about half where that atom is much the lighter. The layer is held still too, so the stretch of a heavy atom's bond to one of its light atoms can be several times too low. The layer's copies are spectators, and whatever the equation names is added to them. Every structure has that same count, which stay whole on the slab but are arranged anew, and its energy is taken against the layer alone, as its own search arranged it, which needn't be the lowest way. What is added can squeeze the spectators into the rest of a small cell, which can cost more than on a wide face at this coverage. Only a metal atom that is added, bare or in a complex, may bond to spectators, and not if one of its ligands is their like. Any other bond to one counts as another species, and so as another step. Whether such a layer would form, or last at a process's temperature, isn't tested here.", "the_layer_alone_in_rev-vdW-DF2": {"copies_by_their_bonds": {"F to 1 Si and 1 Ti": 11, "F to 1 Si": 9, "F to 2 Ti": 1}, "it_rebuilds_the_face": "It moves atoms of the slab by up to about 1.7 Å."}, "known_errors": ["Against 9 binding energies of H, O and small molecules on Ru, Rh and Ir, derived from measurements, the mean absolute error was 0.33 eV (29% of the mean size) in rev-vdW-DF2, 0.49 (43%) in r²SCAN+rVV10, 0.33 (29%) in optB88-vdW and 0.29 (25%) in RPBE. In rev-vdW-DF2, all of them were too strong. RPBE's error is mostly that of NH₃ and two alkanes, which it binds too weakly or not at all. In rev-vdW-DF2, 7 differences between them of over 0.2 eV (0.61 on average) were 25% off, and 100% had the right sign. So rev-vdW-DF2 missed our pass mark (0.2 eV and 25%, with differences under 50% off and 85% right in sign). Trends between faces are barely tested. No measured case had a halogen, a precursor or a large ligand, or was on Mo or a compound.", "That check is of clean faces. Among spectators only two values were checked, water's binding among O on Ru and CO's barrier to burning among O on Rh (with 0.44 of a layer, against the measured 0.5), and the mean absolute error was 0.18 eV (20% of the mean size) in rev-vdW-DF2, 0.33 (37%) in r²SCAN+rVV10, 0.18 (21%) in optB88-vdW and 0.27 (30%) in RPBE. These are too few for a pass.", "A lower arrangement may exist. A fragment that is no step's reactant has seldom had such a start.", "Of 161 random states and tops on covered faces, a search twice as long from another seed found one lower by over 0.1 eV for 29 (18%), by 1.12 eV at most, and only a higher one for 25. It found one for 1 of the 2 that had none.", "In 14 random cases with no spin in the narrower cells, VASP's r²SCAN+rVV10 gave the saddles' heights over their two ends within 0.008 eV of this program's on average (1.0% of their mean size), and 0.04 eV at worst."], "search": "The learned potential PET-MAD relaxed 124 starts, and then 64 changes to the lowest. Some were set aside, as one of the slab's atoms left its site (14 starts). Another learned potential relaxed the lowest again. DFT relaxed 4 of the proposed structures.", "reaction": "I(g) → I*", "its_energy_eV": {"covered": {"r²SCAN+rVV10": -2.91, "optB88-vdW": -2.78, "RPBE": -2.28, "signs": "agree"}, "clean": {"rev-vdW-DF2": -2.46, "r²SCAN+rVV10": -2.45, "optB88-vdW": -2.44, "RPBE": -1.97}}, "rise_from_the_clean_face_eV": {"r²SCAN+rVV10": -0.45, "optB88-vdW": -0.34, "RPBE": -0.32, "signs": "agree"}, "in_rev-vdW-DF2": {"bonded": "I to 1 Si", "bonded_on_the_clean_face": "I to 1 Si and 1 Ti", "bonds_to_the_slab_Å": {"I1–Si(s)": [2.44]}, "bader_charge_e": -0.35, "work_function_eV": {"the_layer_alone": 6.17, "with_it": 5.98}, "to_the_nearest_spectators_Å": ["I1–F(l) 3.15", "I1–F(l) 3.28", "I1–F(l) 3.91"], "structure_Å": "I1 0.00 0.00 1.56; Si(s) -0.38 0.68 -0.75; F(l) -1.16 2.16 -0.41; F(l) 2.15 -1.59 -0.33; F(l) -1.87 -3.22 0.37"}, "notes_on_the_results": {"doubts": ["I*, with the layer, moves an atom of the slab by about 2.16 Å, so it doesn't simply lie on the face as that was cut."]}, "run_times": ["a search for a fragment's layers with the learned potential PET-MAD (102 atoms): 4,499 s on 16 vCPUs (AMD EPYC).", "anneals by molecular dynamics, and relaxations with a learned potential, and not DFT (93 atoms): 82 s on one shared H100.", "relaxations with a learned potential, and not DFT, 2 runs (93 to 94 atoms): 2 to 4 s each on one shared H100.", "rev-vdW-DF2 relaxation of a slab in our DFT code, 9 runs (93 to 94 atoms): 66 to 222 s each on 16 vCPUs (AMD EPYC, Intel Xeon).", "rev-vdW-DF2 single point on a slab in our DFT code, with a search for lower electronic states, 5 runs (93 to 94 atoms): 19 to 498 s each on 16 vCPUs (AMD EPYC, Intel Xeon).", "a search for a fragment's poses with the learned potential PET-MAD (73 atoms): 82 s on 16 vCPUs (AMD EPYC).", "a search for a fragment's poses among spectators with the learned potential PET-MAD (94 atoms): 1,026 s on 16 vCPUs (Intel Xeon).", "r²SCAN+rVV10 single point on a slab in our DFT code, with a search for lower electronic states, 3 runs (93 to 94 atoms): 142 to 200 s each on 16 vCPUs (AMD EPYC, Intel Xeon).", "optB88-vdW single point on a slab in our DFT code, with a search for lower electronic states, 3 runs (93 to 94 atoms): 43 to 63 s each on 16 vCPUs (AMD EPYC).", "RPBE single point on a slab in our DFT code, with a search for lower electronic states, 3 runs (93 to 94 atoms): 26 to 49 s each on 16 vCPUs (AMD EPYC).", "rev-vdW-DF2 force constants of an adsorbate by finite differences in our DFT code (94 atoms): 112 s on 16 vCPUs (Intel Xeon)."]}